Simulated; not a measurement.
{"formula": "CaIn2As2", "space_group": "R-3m", "property": "relaxed structure and formation energy", "method": {"name": "r²SCAN+rVV10", "program": "dft", "known_error": "On compounds with a large volume per atom in our tests, it missed measured formation enthalpies by 0.06 eV per atom and volumes by 1.7% on average. Its competing phases and elements may have used any of our builds. Put on one zero, their energies agreed within 0.13 meV per atom in nine of ten, but about one magnetic run in fifty ended in another state."}, "notes": ["A learned potential took the relaxation's first steps, and DFT finished it. No distortion of lower symmetry was looked for, except any that an order of spins or orbitals brings, so the crystal may be unstable against one.", "The hull is built from a list of measured and predicted phases of these elements, in the same method. Most of those were relaxed by a learned potential and then loosely by DFT, which in a few left the potential's cell as it was.", "The formation energy is relative to fcc Ca, fcc In and grey As."], "caution": "Some of these results are doubtful; see the notes after them.", "values": {"formation_energy_eV_per_atom": -0.769, "energy_above_hull_meV_per_atom": 0, "cohesive_energy_eV_per_atom": 3.49, "band_gap_eV": 0.3, "gap_is_direct": true, "least_direct_gap_eV": 0.3, "density_g_per_cm3": 5.26, "volume_Å3_per_atom": 26.5, "magnetic_order": "none", "dimensions_of_bonding": 3, "is_polar": false, "nearest_neighbours_Å": {"In–As": 2.69, "Ca–As": 3.01}, "neighbours": {"Ca": "6 As at 3.01 Å [CaAs₆ octahedron]", "In": "3 As at 2.69 Å and 1 In at 2.78 Å [InAs₃, with angles of 101°]", "As": "3 In at 2.69 Å and 3 Ca at 3.01 Å"}, "shortest_distances_of_other_pairs_Å": {"Ca–In": 3.87}, "lowest_mixture_of_other_formulas": [{"formula": "Ca3In2As4", "space_group": "Pnnm", "share_of_atoms": 0.6, "formation_energy_eV_per_atom": -1.04, "structure_is_from": "the Materials Project"}, {"formula": "InAs", "space_group": "F-43m", "share_of_atoms": 0.267, "formation_energy_eV_per_atom": -0.36, "structure_is_from": "the Materials Project"}, {"formula": "In", "share_of_atoms": 0.133}], "energy_above_that_mixture_meV_per_atom": -49}, "structure": {"cell": {"a": 4.161, "c": 26.511}, "sites": [["Ca", "3a", 0, 0, 0], ["In", "6c", 0, 0, 0.4476], ["As", "6c", 0, 0, 0.265]], "relaxed_in": "r²SCAN+rVV10", "before_relaxation": {"source": "a calculated one from the Alexandria database", "space_group": "R-3m", "cell": {"a": 4.224, "c": 26.796}, "sites": [["Ca", "3a", 0, 0, 0], ["In", "6c", 0, 0, 0.4473], ["As", "6c", 0, 0, 0.2653]]}}, "notes_on_the_results": {"notes": ["With a gap as narrow as this crystal's, r²SCAN+rVV10 can put the wrong valley lowest, as it does in Ge.", "Through its 6 As, Ca shares edges with 6 Ca and 6 In, and corners with 6 In. Through its 3 As, In shares edges with 3 Ca, and corners with 3 Ca and 6 In (In–As–In 101°).", "Another structure of this formula, one built by analogy with a form of SrIn₂As₂, in space group P6_3/mmc, lies 3 meV per atom below the crystal, which counts as a tie, and has nearly the same volume.", "The relaxed crystal is itself among the listed phases, one built by analogy with a form of CaGa₂As₂.", "No moments survive from a start with parallel spins.", "The band gap is direct, at the zone-boundary point k = (0, 0, 1.5). Here k is in the reciprocal axes of the conventional cell.", "In r²SCAN+rVV10, a gap as narrow as this crystal's is often half the real one, or less."]}, "run_times": {"relaxation_and_ground_state": ["The learned potential PET-MAD, first guess at the structure, which DFT may not use (5 atoms): 11 s on 4 vCPUs (AMD EPYC).", "r²SCAN+rVV10 single point, 2 runs (5 atoms): 6 s (100 k-points, spin-polarised) and 8 s (392 k-points) on 4 vCPUs (AMD EPYC).", "r²SCAN+rVV10 relaxation (5 atoms, 100 k-points, 5 steps): 8 s on 4 vCPUs (Intel Xeon).", "r²SCAN+rVV10 single point with band energies, 3 runs (5 atoms, 242 k-points): from 5 s (bands at 3 k-points) to 13 s (bands at 104 k-points) on 4 vCPUs, summing to 24 s.", "Together these used 3.8 vCPU-minutes."]}}